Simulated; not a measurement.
{"formula": "Sr2ZnMoN4", "space_group": "Pmmn", "property": "orbital make-up of the electronic states", "method": {"name": "r²SCAN, with Löwdin's projections of the states", "program": "our DFT code", "known_error": "In our tests on 61 crystals, our DFT code and VASP agreed within 0.05 eV on a centre and 1 point on a share nine times in ten, but another choice of orbitals often changes a share by 10 to 60% of itself, and typically moves a centre by 0.1 eV, or by 0.3 for an early metal's d and 0.7 for a metal's p."}, "notes": ["Our DFT code projects the states on free atoms' orbitals, made orthogonal by Löwdin's method, and our own script averages over energy, so counts and shares are approximate.", "A shell's centre is the mean energy of the middle 80% of its filled states, over all its element's atoms, and its marks are the means around their 10% and 90% points. Its count includes its share of the bonds, so a formally empty shell has one too.", "What a shell has below the lowest energy that is counted, as in the 2s bands of N, O and F, is left out, so its count can be short.", "In our tests against measurement (in arXiv:1505.05245 and arXiv:2007.11150), r²SCAN put the d states of Zn and Cd 1.6 to 3.2 eV too high.", "Energies are from the valence-band top, and states are counted down to −12 eV, or −17 for Zn 3d. A shell may have gaps between its marks, so its centre is a mean and needn't be a level. Weight in a distant band can pull a mark far out, and the centre too.", "The shares of the highest filled and the lowest empty state are means over any states that are degenerate with them. Those within 0.3 eV can differ, since a flatter band nearby can outweigh that state.", "The rest of the states lies in shells that aren't named, such as most elements' outer s, or in no orbital, as between the atoms. Most metals' empty p shells aren't projected on, so their neighbours' counts and shares take in part of that weight.", "The empty d shell of Sr is projected on for the shares, and not for the counts.", "The d shell of Sr is wide enough to take in part of the neighbours' states, so its weight in the filled states can be too high.", "The remaining notes are on the crystal's structure and ground state.", "The gap in r²SCAN is typically 20 to 30% too narrow, by our tests."], "structure": {"origin_choice": 2, "cell": {"a": 5.843, "b": 6.991, "c": 6.164}, "sites": [["Sr", "4e", 0.25, 0.0002, 0.2409], ["Zn", "2a", 0.25, 0.25, 0.7851], ["Mo", "2b", 0.25, 0.75, 0.8017], ["N", "4e", 0.25, 0.5183, 0.6475], ["N", "4f", 0.5026, 0.25, 0.0133]], "relaxed_in": "r²SCAN", "starting_structure": "a calculated one from the Alexandria database"}, "values": {"filled_shells": {"Zn 3d": {"electrons_per_atom": 9.9, "centre_eV": -5.94, "lower_mark_eV": -6.1, "upper_mark_eV": -4.6}, "Mo 4d": {"electrons_per_atom": 3.9, "centre_eV": -3.55, "lower_mark_eV": -5.1, "upper_mark_eV": -2.4}, "N 2p": {"electrons_per_atom": 4.4, "centre_eV": -2.1, "lower_mark_eV": -4.7, "upper_mark_eV": -0.4}}, "shares_within_0.3_eV_of_the_valence_band_top_percent": {"N 2p": 89, "Sr 4d": 4, "Zn 3d": 2, "Mo 4d": 1, "the rest": 4}, "shares_within_0.3_eV_of_the_conduction_band_bottom_percent": {"Mo 4d": 33, "Sr 4d": 27, "N 2p": 9, "the rest": 30}, "shares_of_the_highest_filled_state_percent": {"N 2p": 93, "Zn 3d": 2, "Sr 4d": 1, "Mo 4d": 1, "the rest": 3}, "shares_of_the_lowest_empty_state_percent": {"Mo 4d": 40, "Sr 4d": 27, "N 2p": 7, "the rest": 25}}, "ground_state": {"method": "r²SCAN", "program": "our DFT code", "energy_above_hull_meV_per_atom": 21, "magnetic_order": "none"}, "run_times": {"this_property": ["Our DFT code, r²SCAN single point with density of states, 2 runs (16 atoms, 80 k-points, 720-point k-mesh for the density of states): 28 to 30 s each on 16 vCPUs (AMD EPYC).", "Of these, the runs added for the analysis of the shells (methods run: r²SCAN) used 7.5 vCPU-minutes.", "Of these, the runs added for the analysis of the band edges (methods run: r²SCAN) used 8.0 vCPU-minutes.", "A calculation may also rest on runs that weren't added for it."]}}